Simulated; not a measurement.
{"series": "OH, at the dangling bond that H104 leaves in a stack of HfO₂/SiO₂ on Si(001), and in stacks of the same bonding, by the channel's share of Ge", "what_changes": "the channel's share of Ge", "about": "These values are gathered from the members' own records, and the series may have further members that aren't given here. A pair of members is compared in the methods that have both. The methods disagree on it if two put it in opposite orders, each by more than any stated margin, and it's otherwise too close to tell if one is within that margin. Signs are counted likewise. A percentage is null where the mean size is within the margin. Agreement between methods doesn't show that they're right.", "quantities": [{"quantity": "the binding energy against the free atoms or radicals, in eV, with the Fermi level at mid-gap in the material that each member names", "methods_and_checks": [{"for": ["25%: a dangling bond on Si, backed by two Si and one Ge, with Si₀.₇₅Ge₀.₂₅"], "about": "Plane-wave PAW DFT, with waves that fade out about a cutoff of 510 eV and end at 561, the one k-point (¼, ¼, ¼) and 0.01 eV of Gaussian smearing. The meta-GGA r²SCAN and the screened hybrid HSE06 each relaxed all the atoms, at a fixed lattice. The learned potential PET-MAD proposed the forms. Each defect is in its lowest held charge, and a group such as OH is whole unless a note says otherwise. A layer's band edges are calculated apart, in the same functional on a k-mesh, and lined up by the potential at its inner atoms. They are the bulk material's, and lack a thin layer's confinement, though a monolayer's are those of the lone sheet. A crystal's have r²SCAN's shift from spin–orbit coupling, which nothing else has, and a glass's lie in the tails of its bands. Against 10 measured activation energies of H₂'s reaction with dangling bonds and of the H's loss, with zero-point terms, HSE06 was 0.35 eV off on average (16% of their size). That missed our marks, but beat predicting no change between like cases. The others' mean misses were: HISS 0.36 eV (17%), r²SCAN 0.39 eV (18%). At the Si and Ge of a channel, its barriers counted from H₂ in the gas were on average 0.33 eV too low (21%), and its energies to free an H atom 0.48 eV too high (18%). Some of the measured barriers count from H₂ dissolved in the oxide, which could move that first error by 0.1 eV (6%) either way. Those are all in Si, SiGe, SiC or SiO₂, and no other material's, passivant's or step's energy was checked. r²SCAN's anharmonic X–H stretches were on average 2.6% from 12 measured ones, some of them on free surfaces. That failed our check, as it did no better between like cases than predicting no change. Against 10 measured levels of dangling bonds at Si and SiC under SiO₂, HSE06 was 0.58 eV off on average (28% of the gap). That failed our check, as it did no better between like cases than predicting no change. On Si its +1/0 levels were on average 0.31 eV too low (28%), and its 0/−1 levels 0.13 eV too high (12%). On SiC those of a C adatom over a second-layer C, which may not be the measured centre, were 2.01 eV too high (62%). Against 46 measured levels of main-group defects in bulk crystals, placed in the middle of such stacks' channels, HSE06 gave a value for 43, and was 0.13 eV off on average (7% of the gap). That missed our marks, but beat predicting no change between like cases. Against 24 measured levels of transition metals placed likewise, HSE06 was 0.18 eV off on average (13% of the gap). That passed our check. Against 9 measured levels in insulators, which are less surely assigned, HSE06 gave a value for 7, and was 0.54 eV off on average (8% of the insulator's calculated gap), mostly too low. That missed our marks, but beat predicting no change between like cases. Against 36 measured valence offsets at insulators, HSE06 was 0.73 eV off on average (36% of their size), mostly too low. That missed our marks, but beat predicting no change between like cases. HSE06's isotropic hyperfine couplings were a median of 22% from 9 measured ones. That missed our marks, but beat predicting no change between like cases. For HfO₂/SiO₂ on Si₀.₇₅Ge₀.₂₅(001), the HSE06 barrier for holes from amorphous HfO₂ into amorphous SiO₂, as a mean over its interfaces, is 0.54 eV (53%) under the median of 2 laboratories' measurements. "}, {"for": ["50%: a dangling bond on Si, backed by two Si and one Ge, with Si₀.₅Ge₀.₅"], "about": "Plane-wave PAW DFT, with waves that fade out about a cutoff of 510 eV and end at 561, the one k-point (¼, ¼, ¼) and 0.01 eV of Gaussian smearing. The meta-GGA r²SCAN and the screened hybrid HSE06 each relaxed all the atoms, at a fixed lattice. The learned potential PET-MAD proposed the forms. Each defect is in its lowest held charge, and a group such as OH is whole unless a note says otherwise. A layer's band edges are calculated apart, in the same functional on a k-mesh, and lined up by the potential at its inner atoms. They are the bulk material's, and lack a thin layer's confinement, though a monolayer's are those of the lone sheet. A crystal's have r²SCAN's shift from spin–orbit coupling, which nothing else has, and a glass's lie in the tails of its bands. Against 10 measured activation energies of H₂'s reaction with dangling bonds and of the H's loss, with zero-point terms, HSE06 was 0.35 eV off on average (16% of their size). That missed our marks, but beat predicting no change between like cases. The others' mean misses were: HISS 0.36 eV (17%), r²SCAN 0.39 eV (18%). At the Si and Ge of a channel, its barriers counted from H₂ in the gas were on average 0.33 eV too low (21%), and its energies to free an H atom 0.48 eV too high (18%). Some of the measured barriers count from H₂ dissolved in the oxide, which could move that first error by 0.1 eV (6%) either way. Those are all in Si, SiGe, SiC or SiO₂, and no other material's, passivant's or step's energy was checked. r²SCAN's anharmonic X–H stretches were on average 2.6% from 12 measured ones, some of them on free surfaces. That failed our check, as it did no better between like cases than predicting no change. Against 10 measured levels of dangling bonds at Si and SiC under SiO₂, HSE06 was 0.58 eV off on average (28% of the gap). That failed our check, as it did no better between like cases than predicting no change. On Si its +1/0 levels were on average 0.31 eV too low (28%), and its 0/−1 levels 0.13 eV too high (12%). On SiC those of a C adatom over a second-layer C, which may not be the measured centre, were 2.01 eV too high (62%). Against 46 measured levels of main-group defects in bulk crystals, placed in the middle of such stacks' channels, HSE06 gave a value for 43, and was 0.13 eV off on average (7% of the gap). That missed our marks, but beat predicting no change between like cases. Against 24 measured levels of transition metals placed likewise, HSE06 was 0.18 eV off on average (13% of the gap). That passed our check. Against 9 measured levels in insulators, which are less surely assigned, HSE06 gave a value for 7, and was 0.54 eV off on average (8% of the insulator's calculated gap), mostly too low. That missed our marks, but beat predicting no change between like cases. Against 36 measured valence offsets at insulators, HSE06 was 0.73 eV off on average (36% of their size), mostly too low. That missed our marks, but beat predicting no change between like cases. HSE06's isotropic hyperfine couplings were a median of 22% from 9 measured ones. That missed our marks, but beat predicting no change between like cases. For HfO₂/SiO₂ on Si₀.₅Ge₀.₅(001), the HSE06 barrier for holes from amorphous HfO₂ into amorphous SiO₂, as a mean over its interfaces, is 0.54 eV (53%) under the median of 2 laboratories' measurements. For HfO₂/SiO₂ on Si₀.₅Ge₀.₅(001), the HSE06 barrier for electrons from Si₀.₅Ge₀.₅ into amorphous SiO₂, as a mean over its interfaces, is 0.75 eV (24%) under one laboratory's measurement. "}], "members": [{"member": "25%: a dangling bond on Si, backed by two Si and one Ge, with Si₀.₇₅Ge₀.₂₅", "note": "The stack was built round an H atom at this site, so a larger passivant may have less room than one that was there as the insulator grew.", "HSE06": 4.68, "HISS": 4.74, "r²SCAN": 4.74}, {"member": "50%: a dangling bond on Si, backed by two Si and one Ge, with Si₀.₅Ge₀.₅", "note": "At mid-gap HSE06 has the charge −1 when bare, and 0 with the passivant. The stack was built round an H atom at this site, so a larger passivant may have less room than one that was there as the insulator grew.", "HSE06": 4.59, "HISS": 4.73, "r²SCAN": 4.6}], "agreement": {"margin": 0.05, "all methods": {"on_each_member's_sign": {"agree": 2, "disagree": 0}, "on_each_pair's_order": {"agree": 0, "disagree": 0, "too_close_to_tell": 1}}, "HISS against HSE06": {"on_each_member's_sign": {"agree": 2, "disagree": 0}, "on_each_pair's_order": {"agree": 0, "disagree": 0, "too_close_to_tell": 1}, "mean_difference": 0.1, "mean_absolute_difference_as_percent_of_the_mean_size": 2.2, "mean_absolute_difference_in_changes_between_members_as_percent_of_their_mean_size": 88.9}, "r²SCAN against HSE06": {"on_each_member's_sign": {"agree": 2, "disagree": 0}, "on_each_pair's_order": {"agree": 1, "disagree": 0}, "mean_difference": 0.035, "mean_absolute_difference_as_percent_of_the_mean_size": 0.8, "mean_absolute_difference_in_changes_between_members_as_percent_of_their_mean_size": 55.6}}}, {"quantity": "the energy that passivation takes up, in eV, with atoms exchanged with their elements and the Fermi level at mid-gap in the material that each member names", "methods_and_checks": [{"for": ["25%: a dangling bond on Si, backed by two Si and one Ge, with Si₀.₇₅Ge₀.₂₅"], "about": "Plane-wave PAW DFT, with waves that fade out about a cutoff of 510 eV and end at 561, the one k-point (¼, ¼, ¼) and 0.01 eV of Gaussian smearing. The meta-GGA r²SCAN and the screened hybrid HSE06 each relaxed all the atoms, at a fixed lattice. The learned potential PET-MAD proposed the forms. Each defect is in its lowest held charge, and a group such as OH is whole unless a note says otherwise. A layer's band edges are calculated apart, in the same functional on a k-mesh, and lined up by the potential at its inner atoms. They are the bulk material's, and lack a thin layer's confinement, though a monolayer's are those of the lone sheet. A crystal's have r²SCAN's shift from spin–orbit coupling, which nothing else has, and a glass's lie in the tails of its bands. Against 10 measured activation energies of H₂'s reaction with dangling bonds and of the H's loss, with zero-point terms, HSE06 was 0.35 eV off on average (16% of their size). That missed our marks, but beat predicting no change between like cases. The others' mean misses were: HISS 0.36 eV (17%), r²SCAN 0.39 eV (18%). At the Si and Ge of a channel, its barriers counted from H₂ in the gas were on average 0.33 eV too low (21%), and its energies to free an H atom 0.48 eV too high (18%). Some of the measured barriers count from H₂ dissolved in the oxide, which could move that first error by 0.1 eV (6%) either way. Those are all in Si, SiGe, SiC or SiO₂, and no other material's, passivant's or step's energy was checked. r²SCAN's anharmonic X–H stretches were on average 2.6% from 12 measured ones, some of them on free surfaces. That failed our check, as it did no better between like cases than predicting no change. Against 10 measured levels of dangling bonds at Si and SiC under SiO₂, HSE06 was 0.58 eV off on average (28% of the gap). That failed our check, as it did no better between like cases than predicting no change. On Si its +1/0 levels were on average 0.31 eV too low (28%), and its 0/−1 levels 0.13 eV too high (12%). On SiC those of a C adatom over a second-layer C, which may not be the measured centre, were 2.01 eV too high (62%). Against 46 measured levels of main-group defects in bulk crystals, placed in the middle of such stacks' channels, HSE06 gave a value for 43, and was 0.13 eV off on average (7% of the gap). That missed our marks, but beat predicting no change between like cases. Against 24 measured levels of transition metals placed likewise, HSE06 was 0.18 eV off on average (13% of the gap). That passed our check. Against 9 measured levels in insulators, which are less surely assigned, HSE06 gave a value for 7, and was 0.54 eV off on average (8% of the insulator's calculated gap), mostly too low. That missed our marks, but beat predicting no change between like cases. Against 36 measured valence offsets at insulators, HSE06 was 0.73 eV off on average (36% of their size), mostly too low. That missed our marks, but beat predicting no change between like cases. HSE06's isotropic hyperfine couplings were a median of 22% from 9 measured ones. That missed our marks, but beat predicting no change between like cases. For HfO₂/SiO₂ on Si₀.₇₅Ge₀.₂₅(001), the HSE06 barrier for holes from amorphous HfO₂ into amorphous SiO₂, as a mean over its interfaces, is 0.54 eV (53%) under the median of 2 laboratories' measurements. "}, {"for": ["50%: a dangling bond on Si, backed by two Si and one Ge, with Si₀.₅Ge₀.₅"], "about": "Plane-wave PAW DFT, with waves that fade out about a cutoff of 510 eV and end at 561, the one k-point (¼, ¼, ¼) and 0.01 eV of Gaussian smearing. The meta-GGA r²SCAN and the screened hybrid HSE06 each relaxed all the atoms, at a fixed lattice. The learned potential PET-MAD proposed the forms. Each defect is in its lowest held charge, and a group such as OH is whole unless a note says otherwise. A layer's band edges are calculated apart, in the same functional on a k-mesh, and lined up by the potential at its inner atoms. They are the bulk material's, and lack a thin layer's confinement, though a monolayer's are those of the lone sheet. A crystal's have r²SCAN's shift from spin–orbit coupling, which nothing else has, and a glass's lie in the tails of its bands. Against 10 measured activation energies of H₂'s reaction with dangling bonds and of the H's loss, with zero-point terms, HSE06 was 0.35 eV off on average (16% of their size). That missed our marks, but beat predicting no change between like cases. The others' mean misses were: HISS 0.36 eV (17%), r²SCAN 0.39 eV (18%). At the Si and Ge of a channel, its barriers counted from H₂ in the gas were on average 0.33 eV too low (21%), and its energies to free an H atom 0.48 eV too high (18%). Some of the measured barriers count from H₂ dissolved in the oxide, which could move that first error by 0.1 eV (6%) either way. Those are all in Si, SiGe, SiC or SiO₂, and no other material's, passivant's or step's energy was checked. r²SCAN's anharmonic X–H stretches were on average 2.6% from 12 measured ones, some of them on free surfaces. That failed our check, as it did no better between like cases than predicting no change. Against 10 measured levels of dangling bonds at Si and SiC under SiO₂, HSE06 was 0.58 eV off on average (28% of the gap). That failed our check, as it did no better between like cases than predicting no change. On Si its +1/0 levels were on average 0.31 eV too low (28%), and its 0/−1 levels 0.13 eV too high (12%). On SiC those of a C adatom over a second-layer C, which may not be the measured centre, were 2.01 eV too high (62%). Against 46 measured levels of main-group defects in bulk crystals, placed in the middle of such stacks' channels, HSE06 gave a value for 43, and was 0.13 eV off on average (7% of the gap). That missed our marks, but beat predicting no change between like cases. Against 24 measured levels of transition metals placed likewise, HSE06 was 0.18 eV off on average (13% of the gap). That passed our check. Against 9 measured levels in insulators, which are less surely assigned, HSE06 gave a value for 7, and was 0.54 eV off on average (8% of the insulator's calculated gap), mostly too low. That missed our marks, but beat predicting no change between like cases. Against 36 measured valence offsets at insulators, HSE06 was 0.73 eV off on average (36% of their size), mostly too low. That missed our marks, but beat predicting no change between like cases. HSE06's isotropic hyperfine couplings were a median of 22% from 9 measured ones. That missed our marks, but beat predicting no change between like cases. For HfO₂/SiO₂ on Si₀.₅Ge₀.₅(001), the HSE06 barrier for holes from amorphous HfO₂ into amorphous SiO₂, as a mean over its interfaces, is 0.54 eV (53%) under the median of 2 laboratories' measurements. For HfO₂/SiO₂ on Si₀.₅Ge₀.₅(001), the HSE06 barrier for electrons from Si₀.₅Ge₀.₅ into amorphous SiO₂, as a mean over its interfaces, is 0.75 eV (24%) under one laboratory's measurement. "}], "members": [{"member": "25%: a dangling bond on Si, backed by two Si and one Ge, with Si₀.₇₅Ge₀.₂₅", "note": "The stack was built round an H atom at this site, so a larger passivant may have less room than one that was there as the insulator grew.", "HSE06": -4.29, "HISS": -4.51, "r²SCAN": -4.29}, {"member": "50%: a dangling bond on Si, backed by two Si and one Ge, with Si₀.₅Ge₀.₅", "note": "At mid-gap HSE06 has the charge −1 when bare, and 0 with the passivant. The stack was built round an H atom at this site, so a larger passivant may have less room than one that was there as the insulator grew.", "HSE06": -4.2, "HISS": -4.5, "r²SCAN": -4.15}], "agreement": {"margin": 0.05, "all methods": {"on_each_member's_sign": {"agree": 2, "disagree": 0}, "on_each_pair's_order": {"agree": 0, "disagree": 0, "too_close_to_tell": 1}}, "HISS against HSE06": {"on_each_member's_sign": {"agree": 2, "disagree": 0}, "on_each_pair's_order": {"agree": 0, "disagree": 0, "too_close_to_tell": 1}, "mean_difference": -0.26, "mean_absolute_difference_as_percent_of_the_mean_size": 6.1, "mean_absolute_difference_in_changes_between_members_as_percent_of_their_mean_size": 88.9}, "r²SCAN against HSE06": {"on_each_member's_sign": {"agree": 2, "disagree": 0}, "on_each_pair's_order": {"agree": 1, "disagree": 0}, "mean_difference": 0.025, "mean_absolute_difference_as_percent_of_the_mean_size": 0.6, "mean_absolute_difference_in_changes_between_members_as_percent_of_their_mean_size": 55.6}}}]}